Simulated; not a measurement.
{"formula": "Na4TlCu3F12", "space_group": "Im-3", "property": "Bader charges", "method": {"name": "r²SCAN+U (U = 3 eV on Cu), with Bader's analysis of the density", "program": "our DFT code", "known_error": "In our tests on over 100 crystals, our DFT code's and VASP's mean charges of an element differed by 0.01 e in the median, and by about 0.3 e at most, in perchlorates, where our DFT code's match a calculation with all the electrons."}, "notes": ["A Bader charge is not an oxidation state: in a salt it's usually smaller, and in an alloy it also counts how the atoms share the space.", "Our own script averages the atoms' charges, and gives any maximum of the density on a bond between two like atoms of a non-metal or metalloid to those atoms.", "Electrons between the atoms, as in an electride, count as an atom's unless the density has a maximum there.", "The values leave out spin–orbit coupling.", "The remaining notes are on the crystal's structure and ground state.", "r²SCAN+U can choose the wrong magnetic order, or give one to a crystal that really has none."], "caution": "The crystal's structure or ground state is in some doubt; see the notes after the results.", "values": {"mean_charges_e": {"Na": 0.9, "Tl": 0.88, "Cu": 1.44, "F": -0.73}, "mean_basin_volumes_Å3": {"Na": 7.7, "Tl": 26.7, "Cu": 10.7, "F": 14.5}}, "structure": {"cell": {"a": 8.075}, "sites": [["Na", "8c", 0.25, 0.25, 0.25], ["Tl", "2a", 0, 0, 0], ["Cu", "6b", 0, 0.5, 0.5], ["F", "24g", 0, 0.1595, 0.3363]], "relaxed_in": "r²SCAN+U (U = 3 eV on Cu)", "starting_structure": "a calculated one from the Alexandria database"}, "ground_state": {"method": "r²SCAN+U", "program": "our DFT code", "energy_above_hull_meV_per_atom": 101, "magnetic_order": "ferromagnetic", "kind_of_order_is_decided_in_this_method": false}, "notes_on_the_results": {"notes": ["The remaining notes are on the crystal's structure and ground state.", "The magnetic order is undecided, since the lowest states are too close to rank with confidence.", "The ground state's Fermi level lies less than 0.1 eV below a gap of about 2.7 eV, with 1 hole between them for every 20 atoms. A functional without exact exchange, or a high symmetry, can spread out a carrier that the real crystal traps.", "The crystal comes out as a metal with its U, which suits insulators: a U favours moments, and an order of charges or orbitals that would open a gap can be missed."]}, "run_times": {"this_property": ["Our DFT code, r²SCAN+U single point with Bader charges (20 atoms, 432 k-points, spin-polarised): 60 s on 16 vCPUs (Intel Xeon)."]}}